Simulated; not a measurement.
{"formula": "AuCd3", "space_group": "P6_3cm", "property": "Bader charges", "method": {"name": "r²SCAN, with Bader's analysis of the density", "program": "our DFT code", "known_error": "In our tests on over 100 crystals, our DFT code's and VASP's mean charges of an element differed by 0.01 e in the median, and by about 0.3 e at most, in perchlorates, where our DFT code's match a calculation with all the electrons."}, "notes": ["A Bader charge is not an oxidation state: in a salt it's usually smaller, and in an alloy it also counts how the atoms share the space.", "Our own script averages the atoms' charges, and gives any maximum of the density on a bond between two like atoms of a non-metal or metalloid to those atoms.", "Electrons between the atoms, as in an electride, count as an atom's unless the density has a maximum there.", "The values leave out spin–orbit coupling."], "caution": "The crystal's structure or ground state is in some doubt; see the notes after the results.", "structure": {"cell": {"a": 8.227, "c": 8.53}, "sites": [["Au", "6c", 0.3298, 0, 0], ["Cd", "2a", 0, 0, 0.0738], ["Cd", "4b", "1/3", "2/3", 0.4599], ["Cd", "6c", 0.298, 0, 0.3291], ["Cd", "6c", 0.364, 0, 0.6711]], "relaxed_in": "r²SCAN", "starting_structure": "a measured one from the Crystallography Open Database"}, "values": {"mean_charges_e": {"Au": -0.88, "Cd": 0.29}, "mean_basin_volumes_Å3": {"Au": 23.4, "Cd": 20.0}}, "ground_state": {"method": "r²SCAN", "program": "our DFT code", "energy_above_hull_meV_per_atom": 0, "magnetic_order": "none"}, "notes_on_the_results": {"notes": ["The remaining notes are on the crystal's structure and ground state.", "Learned potentials relaxed some other structures of this formula and put them higher, and DFT didn't calculate them, so one may still be lower."]}, "run_times": {"this_property": ["Our DFT code, r²SCAN single point with Bader charges (24 atoms, 6×6×6 k-mesh): 25 s on 16 vCPUs (AMD EPYC)."]}}